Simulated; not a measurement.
{"material": "amorphous La₅₀Lu₅₀ oxynitride with 13% N", "nominal_atomic_percent": {"La": 20.76, "Lu": 20.76, "N": 7.6, "O": 50.88}, "how_its_cells_were_made": "The learned potential PET-MAD-S 1.6 cooled 6 melts of about 100 atoms (starting temperature 4100 to 4500 K) at 90 to 280 K/ps, with its pressure corrected to DFT's, to 45% of their starting temperature, and then to 300 K in a few ps. VASP, in r²SCAN+rVV10 without spin, then relaxed each glass's atoms and volume at 0 K. Springs kept the hot anions from pairing. So fast a quench leaves more disorder than a real glass has, and the composition may really crystallise or unmix.", "cell": "Number 6 of 6. One cell's values scatter about the glass's.", "atoms_in_the_cell": {"La": 21, "Lu": 21, "N": 8, "O": 51}, "structure": {"method": "A learned potential's quench, last relaxed in r²SCAN+rVV10 by our DFT code.", "cubic_cell_side_angstrom": 11.901, "positions_angstrom": {"La": [[11.03, 6.48, 8.56], [10.05, 9.65, 9.74], [2.4, 6.61, 5.77], [5.14, 3.31, 0.02], [2.12, 9.63, 3.17], [4.54, 11.14, 0.66], [9.0, 4.25, 6.57], [2.77, 4.38, 2.66], [9.73, 1.51, 0.95], [3.61, 5.68, 8.91], [8.52, 7.32, 3.75], [1.16, 11.47, 6.56], [10.01, 1.5, 4.69], [0.76, 7.71, 0.04], [4.49, 9.75, 6.38], [1.27, 4.12, 11.28], [6.44, 6.83, 6.69], [0.66, 2.88, 8.03], [3.83, 1.23, 9.24], [10.39, 10.33, 2.88], [0.67, 0.02, 10.88]], "Lu": [[0.89, 1.16, 2.81], [5.14, 7.47, 3.3], [2.91, 9.62, 9.62], [7.22, 0.66, 10.2], [5.83, 4.11, 4.64], [6.72, 1.26, 6.35], [9.42, 3.66, 10.11], [10.85, 8.26, 5.75], [4.09, 7.36, 0.25], [10.83, 4.48, 1.89], [8.19, 10.18, 6.64], [6.37, 3.72, 8.74], [3.88, 0.7, 3.86], [7.12, 8.76, 0.51], [6.34, 9.66, 9.48], [3.1, 3.0, 5.86], [9.68, 1.03, 8.15], [6.94, 1.76, 2.86], [7.43, 6.31, 10.34], [7.19, 5.01, 1.8], [6.89, 10.45, 3.46]], "N": [[6.7, 5.91, 3.82], [6.43, 6.6, 0.43], [10.65, 2.54, 6.73], [5.6, 0.11, 2.64], [2.3, 2.32, 4.01], [11.02, 2.51, 2.72], [2.42, 6.54, 10.83], [4.34, 3.62, 9.67]], "O": [[5.51, 9.14, 1.94], [2.28, 9.84, 7.56], [6.4, 11.2, 5.59], [7.81, 2.83, 1.28], [11.47, 4.39, 9.41], [4.73, 8.89, 10.74], [9.15, 5.69, 2.2], [11.48, 11.73, 1.19], [11.53, 0.04, 8.63], [2.62, 11.77, 2.23], [2.89, 11.44, 10.68], [2.61, 8.83, 1.01], [9.28, 1.4, 10.44], [6.1, 1.49, 8.42], [9.53, 6.58, 5.81], [8.61, 0.22, 2.97], [2.4, 1.41, 7.22], [2.16, 4.57, 7.2], [4.66, 10.7, 8.61], [5.97, 6.03, 8.91], [10.63, 3.6, 0.02], [7.36, 4.1, 10.67], [8.91, 5.48, 8.79], [3.47, 8.23, 4.43], [8.41, 9.19, 2.13], [0.44, 7.19, 6.76], [9.26, 9.57, 4.86], [3.87, 6.29, 2.08], [3.02, 11.04, 5.01], [0.77, 5.35, 1.43], [7.69, 2.59, 4.79], [6.48, 8.59, 4.68], [11.86, 11.78, 4.26], [7.97, 8.41, 10.39], [10.79, 7.57, 10.49], [5.52, 3.48, 2.58], [10.05, 9.06, 7.6], [6.58, 4.38, 6.69], [0.76, 9.64, 10.43], [2.91, 3.23, 0.72], [4.96, 2.05, 5.36], [6.84, 10.77, 11.38], [4.18, 7.28, 7.06], [8.76, 0.33, 6.4], [6.72, 8.9, 7.53], [11.88, 8.7, 3.84], [5.36, 1.19, 11.23], [3.83, 4.84, 4.89], [8.38, 2.79, 8.32], [1.44, 2.07, 10.12], [8.14, 11.09, 8.83]]}}, "density": {"method": "The volume that VASP's r²SCAN+rVV10 gave after the learned potential's quench.", "known_error": "It was 4% from the measured density (root mean square) in 45 oxide glasses and dense films.", "g_per_cm3": 7.41}, "thermal_conductivity": {"method": "Calculated by the harmonic theory of Allen and Feldman, in r²SCAN+rVV10 without spin, by our plane-wave PAW DFT code. That relaxed the cell's atoms again at its volume, to 0.003 eV/Å, and found its force constants by perturbation theory, at 500 eV and Γ. They were interpolated to 4×4×4 wavevectors, with the long-ranged forces of the Born charges. A mode's diffusivity sums its couplings to the others by the heat flux, and we gave that sum's delta function a Gaussian's standard deviation of 0.84 meV, which is four spacings of the lower half of the modes. The modes have Bose–Einstein statistics, and the structure is frozen at every temperature. Anharmonicity, the long free paths of sound waves, any electrons' heat and a film's interfaces are left out.", "known_error": "It usually reads low, and it failed its check on films. For about 55 bulk oxide glasses at room temperature, it gave a median 0.8 of the measured value, and 0.65 to 1.1 for eight in ten. About a quarter of those were measured as diffusivities, which we multiplied by our own heat capacities. For 19 oxide and nitride films the median was 0.8 too, but that range was 0.5 to 1.6, and it predicted the changes between one laboratory's films no better than assuming none. In–Zn and In–Ga–Zn oxides read 0.45 to 0.75, and no oxide of Hf or Zr could be checked. Other temperatures are nearly unchecked, and the cold values can be much lower still, as Si₃N₄'s was at 100 K.", "at_300_k_w_per_m_k": 0.683, "along_x_y_and_z_at_300_k_w_per_m_k": [0.678, 0.683, 0.687], "by_temperature_w_per_m_k": {"100 K": 0.407, "150 K": 0.522, "200 K": 0.599, "250 K": 0.649, "300 K": 0.683, "400 K": 0.722, "500 K": 0.743, "600 K": 0.755}}, "dielectric_response": {"method": "Perturbation theory in r²SCAN+rVV10 by our DFT code, on a shifted 2×2×2 mesh, with the ions' part from the harmonic modes at Γ. One soft mode can dominate that part in a cell.", "known_error": "These weren't themselves checked against measurements. In 356 oxide cells both constants were a median 2% above those of a method in VASP, whose static constant erred by about 25% against measured oxides. That one was 1.6 to 1.8 times too high for five of nine films with much La or Zr, and only 0.4 to 0.6 of the four highest measured constants, those of Nb₂O₅, SrTa₂O₆, LaLuO₃ and a bismuth borate.", "electronic_dielectric_constant": 4.46, "static_dielectric_constant": 21.6, "mean_born_charges_e": {"La": 4.0, "Lu": 3.4, "N": -3.11, "O": -2.56}}, "notes_on_the_results": {"remarks": ["1 of the 6 melts showed Bragg peaks at first, and ended amorphous only when cooled again, faster."]}, "run_times": ["r²SCAN+rVV10 relaxation, perturbation theory with a field and Allen–Feldman sums in our DFT code (101 atoms): 1,165 s on 16 vCPUs (AMD EPYC)."]}